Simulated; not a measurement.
{"formula": "NbMn4Ru", "space_group": "F-43m", "property": "optical response and colour of a metal", "method": {"name": "r²SCAN", "program": "dft", "known_error": "In our tests on 21 metals, its reflectance near 633 nm missed the measured one by 4 percentage points in the median, but by 19 to 28 in copper, TiN and AuAl₂, and in an earlier test by 38 in VN."}, "notes": ["The spectrum is that of independent particles, without local fields or spin–orbit coupling. The free electrons' damping isn't calculated, but taken as 0.1 eV. The transitions between bands are smeared by 0.1 eV, and their lifetimes, which would smooth peaks and dips, are left out.", "A reflectance is a flat surface's at normal incidence, and the colour is that of its mirror reflection in daylight. They and ε are means over polarisations. The film is free-standing and has that mean ε, and the sunlight is AM1.5G. The sphere is far smaller than the wavelength, and a value for a range is a mean over photon energy.", "These are the figures of the magnetic order that is given, and can change much with that order. The plasma energy and colour can be far off if the moments are false. Its magnetic order, with its orbitals, has less symmetry than the structure, and so adds to any difference between polarisations. Domains, or warmth, would average that part out.", "The lowest plasmon is taken as the first energy at which ε₁ rises through zero with an ε₂ under 2, or under 5 if that zero is sharp. The strongest peak of energy loss can lie far higher. Over 8 eV ε₁ often grazes zero, so the plasmon can be many eV wide, and another zero could have counted. Its energy hasn't been tested against measurement.", "The remaining notes are on the crystal's structure and ground state.", "r²SCAN can give a metal moments that are too large, or that the real one lacks, and can choose the wrong order."], "caution": "The crystal's structure or ground state is in some doubt; see the notes after the results.", "values": {"unscreened_plasma_energy_of_free_electrons_eV": 2.19, "polarisation_of_plasmon_and_onset": "in the direction in which the crystal conducts best", "lowest_plasmon_eV": 10.02, "interband_onset_eV": null, "reflectance_percent": {"450 nm": 59, "550 nm": 63, "633 nm": 62, "650 nm": 62}, "permittivity_at_633_nm": {"ε1": 4.0, "ε2": 38}, "interband_ε2": {"0.5 eV": 58, "0.75 eV": 49, "1 eV": 45, "1.25 eV": 51, "1.5 eV": 45, "2 eV": 38, "3 eV": 24, "5 eV": 11}, "colour_CIELAB": {"L*": 83, "a*": 0, "b*": 2, "C*": 2}, "sunlight_absorbed_by_an_opaque_piece_percent": 38, "daylight_through_a_10_nm_film_percent": 12, "width_of_hyperbolic_range_eV": null, "absorption_of_a_small_sphere_in_water_um2_per_um3": {"400 to 700 nm": 8.9, "700 to 1350 nm": 2.7}, "mean_interband_ε2_from_800_to_2500_nm": 49}, "structure": {"cell": {"a": 6.843}, "sites": [["Nb", "4a", 0, 0, 0], ["Mn", "16e", 0.6246, 0.6246, 0.6246], ["Ru", "4c", 0.25, 0.25, 0.25]], "relaxed_in": "r²SCAN", "starting_structure": "a calculated one from the Alexandria database"}, "ground_state": {"method": "r²SCAN", "program": "dft", "energy_above_hull_meV_per_atom": 150, "magnetic_order": "antiferromagnetic"}, "notes_on_the_results": {"notes": ["The free electrons' plasma energy is 2.19 eV (2.3 at 45° from c, 2.3 at 45° from b and 2.0 along a). The plasmon is given for light polarised in the direction in which the crystal conducts best. That polarisation's ε₁ first rises through zero at 0.14 eV, but with an ε₂ of 239 that is too damped to count as a plasmon. The lowest zero that is sharp, or has little loss, is the plasmon at 10.02 eV.", "For light polarised in the direction in which the crystal conducts best, the ε₂ of the transitions between bands is already over 1 at 0.3 eV, the lowest energy that is looked at, so no onset is given. A clear window, in which it stays under 1 just above the plasmon, is looked for only where the plasmon lies under 5 eV.", "At 633 nm, depending on the polarisation, the reflectance runs from 60 to 63%, a contrast of 4 points by the unrounded values.", "The absorption of a small sphere of it in water has no strong, clear peak between 0.5 and 5 eV, but rises to 41 μm² per μm³ by 5 eV. The sphere's plasmon needs ε₁ near −3.5 and a small ε₂.", "From 2.08 eV to 2.82 eV, ε₁ is negative for one polarisation and positive for another, and that is the widest of several such stretches. But to count as hyperbolic it has to be larger in size than ε₂ in both, and no such range is 0.05 eV wide. Within that stretch it comes nearest at 2.44 eV, where ε is −4.0 + 28i at 45° from b and 3.9 + 30i along a.", "The order of its spins splits polarisations that the structure makes alike, so its contrast between polarisations and any hyperbolic range may owe something to that order, and aren't given as values.", "The remaining notes are on the crystal's structure and ground state.", "Another structure of this formula, one from our own calculations in space group P-6m2, lies 28 meV per atom below the crystal.", "In its magnetic order, a distortion strains the crystal by up to 2.1%, which is averaged out in the structure that is given."]}, "run_times": {"this_property": ["r²SCAN single point with independent-particle optics (6 atoms, 10×10×10 k-mesh, 101 bands, k·p interpolation between the k-points, spin-polarised): 4.7 min on 4 vCPUs (AMD EPYC)."]}}